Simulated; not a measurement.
{"formula": "Ca2PdCu", "space_group": "P2_1/m", "property": "plasma frequency and Fermi velocity", "method": {"name": "r²SCAN", "program": "The DFT code and BoltzTraP2 26.3.1", "known_error": "In our tests on 28 metals, its plasma frequencies missed the measured ones by 13% in the median and were mostly too high, most of all in the magnets Fe and FeSn, at 1.7 and 2.6 times the measured."}, "notes": ["BoltzTraP2 interpolated the bands from 2255 irreducible k-points. The sums over the Fermi surface are at 300 K, without spin–orbit coupling. The plasma frequency is Drude's, unscreened. All electrons are taken to have one mean free path λ, which isn't calculated. Correlations that make electrons heavier are left out."], "structure": {"cell": {"a": 5.776, "b": 4.26, "c": 8.164, "beta": 110.72}, "sites": [["Ca", "2e", 0.2151, 0.25, 0.4311], ["Ca", "2e", 0.2205, 0.25, 0.9279], ["Pd", "2e", 0.6291, 0.25, 0.2822], ["Cu", "2e", 0.633, 0.25, 0.783]], "relaxed_in": "r²SCAN", "starting_structure": "a calculated one from the Open Quantum Materials Database"}, "values": {"plasma_frequency_eV": 4.19, "rms_fermi_velocity_1e5_m_per_s": 6.37, "resistivity_times_mean_free_path_1e-16_ohm_m2": 19.4, "lowest_plasma_frequency_eV": 3.31, "highest_plasma_frequency_eV": 5.04, "resistivity_times_mean_free_path_along_best_axis_1e-16_ohm_m2": 14.1, "resistivity_times_mean_free_path_along_worst_axis_1e-16_ohm_m2": 29.3}, "ground_state": {"method": "r²SCAN", "program": "dft", "energy_above_hull_meV_per_atom": 8, "magnetic_order": "none"}, "notes_on_the_results": {"notes": ["The plasma frequency is 5.04 eV along b, 4.04 at 7° from c and 3.31 at 7° from the normal to the bc plane, with a root mean square of 4.19. On their own k-mesh, these sums have 0.39 states per eV and atom at the Fermi level.", "The resistivity times λ is 14.1 × 10⁻¹⁶ Ω m² along b, 20.2 at 8° from c and 29.3 at 8° from the normal to the bc plane, with a harmonic mean of 19.4."]}, "run_times": {"this_property": ["r²SCAN single point with band energies, 8 runs (8 atoms, 240 k-points): from 12 s (bands at 112 k-points) to 28 s (bands at 1,128 k-points) on 16 vCPUs (AMD EPYC), summing to 2.7 min.", "BoltzTraP2, band interpolation and Boltzmann transport, 4 runs (8 atoms, 4 bands): from 6 s (112 irreducible k-points) to 26 s (2,255 irreducible k-points) on 4 vCPUs, summing to 46 s.", "Together these used 47 vCPU-minutes."]}}